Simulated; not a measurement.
{"formula": "La2ScSb2", "space_group": "P4/mbm", "property": "a calculation that gave no result", "of": {"calculation": "magnetocrystalline anisotropy", "settings": {"functional": "r2SCAN", "self-consistent": false}}, "method": {"name": "magnetocrystalline anisotropy, for the crystal as relaxed in r²SCAN+rVV10", "program": "dft"}, "caution": "The crystal's structure or ground state is in some doubt; see the notes after the results.", "structure": {"cell": {"a": 8.184, "c": 4.484}, "sites": [["La", "4g", 0.1532, 0.6532, 0], ["Sc", "2b", 0, 0, 0.5], ["Sb", "4h", 0.3448, 0.8448, 0.5]], "relaxed_in": "r²SCAN+rVV10", "starting_structure": "a calculated one from the Alexandria database"}, "ground_state": {"method": "r²SCAN+rVV10", "program": "dft", "energy_above_hull_meV_per_atom": 86, "magnetic_order": "ferromagnetic"}, "notes_on_the_results": {"notes": ["The anisotropy is not settled, since the spins' response to spin–orbit coupling could not be solved.", "The remaining notes are on the crystal's structure and ground state.", "DFT often gives a metal weak moments that the real one lacks, so this one's may not be real."]}, "run_times": {"this_calculation": ["r²SCAN single point with force-theorem magnetic anisotropy, stopped by an error (10 atoms, 225 k-points, spin-polarised): 56 s on 16 vCPUs (AMD EPYC)."]}}